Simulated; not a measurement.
{"formula": "MnPdIrO6", "space_group": "P-31c", "property": "orbital make-up of the electronic states", "method": {"name": "r²SCAN+U (U = 1.7 eV on Mn), with Löwdin's projections of the states", "program": "our DFT code", "known_error": "In our tests on eleven compounds of Cr to Ni, VASP's U, which acts on other orbitals than our DFT code's, gave the d states 1 to 9 points more of the valence edge, in one made the lowest empty state another band's, and moved the d states' centre up by up to 0.4 eV and the anion's p down by up to 0.6 in the five where those were compared, while another choice of orbitals often changes a share by 10 to 60% of itself."}, "notes": ["Our DFT code projects the states on free atoms' orbitals, made orthogonal by Löwdin's method, and our own script averages over energy, so counts and shares are approximate.", "A shell's centre is the mean energy of the middle 80% of its filled states, over all its element's atoms, and its marks are the means around their 10% and 90% points. Its count includes its share of the bonds, so a formally empty shell has one too.", "What a shell has below the lowest energy that is counted, as in the 2s bands of N, O and F, is left out, so its count can be short.", "Energies are from the Fermi level, and states are counted down to −12 eV. A shell may have gaps between its marks, so its centre is a mean and needn't be a level. Weight in a distant band can pull a mark far out, and the centre too.", "The U lowers the filled states of the shell that it acts on and raises the empty ones, so these figures depend on its size.", "Densities of states are of both spins, and are converged to about 5%, except beside narrow peaks and in dips. Those at the Fermi level are averaged over about 0.1 eV, so beside a steep edge they take in its tail.", "The rest of the states lies in shells that aren't named, such as most elements' outer s, or in no orbital, as between the atoms. Most metals' empty p shells aren't projected on, so their neighbours' counts and shares take in part of that weight.", "These states are calculated without spin–orbit coupling, which would split Ir 5d.", "The remaining notes are on the crystal's structure and ground state.", "The magnetic orders were compared without spin–orbit coupling, which is strong on Ir, and can change which is lowest.", "r²SCAN+U can choose the wrong magnetic order, or give one to a crystal that really has none."], "caution": "The crystal's structure or ground state is in some doubt; see the notes after the results.", "values": {"filled_shells": {"Mn 3d": {"electrons_per_atom": 5.0, "centre_eV": -3.31, "lower_mark_eV": -5.9, "upper_mark_eV": -0.8}, "Pd 4d": {"electrons_per_atom": 7.9, "centre_eV": -4.37, "lower_mark_eV": -7.2, "upper_mark_eV": -1.3}, "Ir 5d": {"electrons_per_atom": 6.2, "centre_eV": -4.75, "lower_mark_eV": -7.4, "upper_mark_eV": -0.7}, "O 2p": {"electrons_per_atom": 4.8, "centre_eV": -4.02, "lower_mark_eV": -7.1, "upper_mark_eV": -1.0}}, "states_at_the_fermi_level_per_eV_per_atom": 0.15, "mean_states_per_eV_per_atom_in_ranges_from_the_fermi_level": {"−1.5 to 0 eV": 0.59, "−0.3 to 0 eV": 0.29, "0 to 0.3 eV": 0.15, "0 to 1.5 eV": 0.25}, "shares_at_the_fermi_level_percent": {"O 2p": 47, "Ir 5d": 22, "Mn 3d": 18, "Pd 4d": 9, "the rest": 5}, "states_at_the_fermi_level_per_eV_per_atom_of_its_element": {"Mn 3d": 0.25, "Pd 4d": 0.12, "Ir 5d": 0.3, "O 2p": 0.11}}, "structure": {"cell": {"a": 5.074, "c": 8.756}, "sites": [["Mn", "2b", 0, 0, 0], ["Pd", "2c", "1/3", "2/3", 0.25], ["Ir", "2d", "2/3", "1/3", 0.25], ["O", "12i", 0.0084, 0.3523, 0.6283]], "relaxed_in": "r²SCAN+U (U = 1.7 eV on Mn)", "starting_structure": "a calculated one from the Alexandria database"}, "ground_state": {"method": "r²SCAN+U", "program": "our DFT code", "energy_above_hull_meV_per_atom": 121, "magnetic_order": "ferrimagnetic", "kind_of_order_is_decided_in_this_method": false}, "notes_on_the_results": {"notes": ["Within 1.5 eV of the Fermi level the density of states, per eV and atom and averaged over about 0.1 eV, is highest (0.86) at −0.45 eV. Within 1.5 eV of the Fermi level it is lowest (0.031) at +1.25 eV.", "The remaining notes are on the crystal's structure and ground state.", "The electrons with a U may settle in several states, and this is the lowest that a search found in this cell.", "The crystal comes out as a metal with its U, which suits insulators: a U favours moments, and an order of charges or orbitals that would open a gap can be missed."]}, "run_times": {"this_property": ["Our DFT code, r²SCAN+U single point with density of states (18 atoms, 256 k-points, 1,800-point k-mesh for the density of states, spin-polarised): 49 s on 16 vCPUs (AMD EPYC)."]}}